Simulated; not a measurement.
{"formula": "WS2", "space_group": "P6_3/mmc", "property": "point defect", "of": {"defect": "interstitial Ni"}, "method": {"name": "HSE06 supercell at one k-point, with the atoms relaxed from where r²SCAN+rVV10 left them after a search in PBEsol, and corrected for its size, with r²SCAN+rVV10's changes of energy in a larger supercell of 114 atoms", "program": "VASP 6.6.1, with our DFT code for the band gap and the permittivities, and pydefect 0.10.1 for the correction", "known_error": "Twelve levels of V to Ni in five semiconductors, none an oxide or halide, lay 0.2 eV too near the valence band on average and up to 0.75; those tests had no larger supercell and no relaxation in the hybrid. This method failed a later check on impurities of many sorts, though it would have passed without the cases in Ge. It missed 11 of 52 measured levels, and we allowed at most a fifth. With each missed one put at a band edge, it was off by 17% of the gap on average, and a guess of mid-gap by 24%. That leaves out 54 more, which it hadn't settled or hadn't been run for. Of the 33 in hosts other than Ge it missed 2, and was off by 9%, against that guess's 24%."}, "notes": ["Charges from +4 to 0 were calculated, in a supercell of 54 atoms whose images lie 9.5 Å apart. There, at one mean-value k-point, away from Γ, VASP relaxed 28 defect structures with PBEsol, and then, with r²SCAN+rVV10, the best at each charge that the defect held. A relaxation stops, often at its first step in the second functional, once it is predicted to gain under 4 meV more in the first or 8 meV in the second, and that gain is counted. One that runs out of steps may have up to 50 meV left. The size correction (after Kumagai and Oba) uses a static permittivity of 5.4 to 13.3 by axis.", "Only its likeliest places were calculated, so a lower one may have been missed. Only the nearest neighbours are listed, so longer bonds may be left out.", "The remaining notes are on the crystal's structure and ground state.", "The gap in r²SCAN+rVV10 is typically 20 to 30% too narrow, by our tests."], "caution": "Some of these results are doubtful; see the notes after them.", "values": {"host_band_gap_eV": 1.59, "stable_charges": [1, 0], "further_charges_may_be_stable": true, "transition_levels": [{"charges": "+1/0", "above_valence_band_eV": 0.45, "below_conduction_band_eV": 1.14}], "capture_of_a_carrier": {"charge_before": 1, "captures": "electron", "zero_phonon_line_eV": 1.14, "relaxation_energy_eV": 0.16, "mean_phonon_energy_meV": 38, "huang_rhys_factor": 4.1, "classical_barrier_to_nonradiative_capture_eV": 1.55, "emission_peak_if_radiative_eV": 0.98, "emission_width_at_300_K_eV": 0.23}}, "structure": {"cell": {"a": 3.17, "c": 12.492}, "sites": [["W", "2c", "1/3", "2/3", 0.25], ["S", "4f", "1/3", "2/3", 0.6249]], "relaxed_in": "r²SCAN+rVV10", "starting_structure": "a measured one from the Crystallography Open Database"}, "ground_state": {"method": "r²SCAN+rVV10", "program": "our DFT code", "energy_above_hull_meV_per_atom": 0, "magnetic_order": "none"}, "notes_on_the_results": {"notes": ["VASP then relaxed the perfect cell and three of the defect's structures in HSE06, on the same lattice but without dispersion forces. The perfect cell's atoms moved by up to 0.02 Å, which gained 0.13 eV, and the defect's structures were given the same moves beforehand. The valence-band top is the perfect cell's highest level, moved by r²SCAN's step from its k-point to the true top. The gap of 1.59 eV is HSE06's by our DFT code on r²SCAN's structure, plus the 0.01 eV by which relaxing widened it at the cell's k-point. These values leave out spin–orbit coupling, which narrows the ground state's gap by 0.05 eV.", "With r²SCAN+rVV10, VASP also relaxed the states that are stable or nearly so in a larger supercell, of 114 atoms whose images lie 13.8 Å apart, and corrected them likewise. That changed their energies by +0.06 eV at +1 and −0.01 eV at 0. HSE06 wasn't run in that cell, and its energies at those charges are given the same changes.", "As the Fermi level rises through the gap, the defect's charge goes from +1 to 0. (+1/0) lies 0.45 eV above the valence-band top and 1.14 eV below the conduction-band bottom. No negative state was found to be stable in the gap.", "Counting from the valence-band top, the study from r²SCAN+rVV10's energies, in HSE06's gap of 1.58 eV on r²SCAN's structure, has (+1/0) at 0.10 eV.", "At a charge of +1, with one unpaired electron and 68% of the atoms' spin on one Ni, it has 4 S at 2.15 to 2.22 Å. At a charge of 0, it has 4 S at 2.13 to 2.17 Å and 1 W at 2.58 Å.", "The defect's own relaxation in HSE06 gained 0.01 eV at +2, 0.10 eV at +1 and 0.00 eV at 0.", "At a charge of +1 the defect can capture an electron from the conduction-band bottom, which frees 1.14 eV. The atoms then move, by 2.1 amu^½ Å in mass-weighted distance, and give 0.16 eV to phonons, so the emission peaks at 0.98 eV. By the forces that set off that motion, the phonons' mean energy is 38 meV, and so the Huang–Rhys factor is 4.1. That makes the band 0.18 eV wide at half its height in the cold, and 0.23 eV at 300 K. The two states' parabolas cross 1.5 eV up, which is the classical barrier to capture without light. Any error in HSE06's gap passes into these energies. Stiff modes rule the phonons' mean energy, so the Huang–Rhys factor is a lower bound. This isn't the light of a transition within Ni's own d or f shells, which wasn't calculated. In our one test, HSE06 put the emission of C in GaN 0.6 eV too low.", "Where Ni has a partly filled d or f shell, its levels are less sure, since its starting structures and spins come from semilocal functionals, and a hybrid too can misplace such a shell. No run was made at a negative charge, since the search stops where PBEsol shows no level of the defect's own for more electrons, so such a state isn't ruled out.", "The functionals r²SCAN+rVV10, HSE06 and DD-RSH-CAM agree that this defect can turn positive (a donor level), and that it is stable at a charge of +1 and 0. A level counts here however deep it is, and needn't dope the crystal. Further charges may be stable in each. The one level that can be compared is (+1/0): r²SCAN+rVV10 and HSE06 put it 6% and 28% of the way up their gaps, and differ by 22% of the gap. Levels that aren't settled in DD-RSH-CAM are left out of this comparison, and the functionals may differ more on those. These results aren't independent: each hybrid starts from r²SCAN+rVV10's structures and spins and tries no other charge, and r²SCAN+rVV10 takes HSE06's band edges.", "Across a series of dopants between the atoms in this crystal, r²SCAN+rVV10, HSE06 and DD-RSH-CAM only partly agree on the trend of the levels that all three give as values. Among 6 dopants, 10 pairs of those levels have the same charges and lie at least 5% of the gap apart in some functional, and all three put 7 of these pairs in the same order. That leaves out any level that one of them doesn't settle, on which they may agree less. On whether a dopant can turn positive, negative, both or neither anywhere in the gap, they agree for 10 of the 11 whose stable charges all three give."]}, "run_times": {"this_property": ["Our DFT code, r²SCAN single point, 2 runs (6 atoms): 5 s (98 k-points) and 5 s (432 k-points) on 4 vCPUs (AMD EPYC).", "Our DFT code, r²SCAN single point with band energies, 4 runs (6 atoms): from 4 s (98 k-points, bands at 7 k-points) to 5 s (98 k-points, bands at 21 k-points) on 4 vCPUs (AMD EPYC), summing to 18 s.", "Our DFT code, HSE06 single point with band energies (6 atoms, 243 k-points, bands at 4 k-points): 33 s on 16 vCPUs (AMD EPYC).", "Our DFT code, r²SCAN DFPT Γ-point phonons, permittivity and Born charges with their ground state (6 atoms, 243 k-points, further k-points of its own for the field's response): 18 s on 16 vCPUs (AMD EPYC).", "pydefect, finite-size charge corrections, 32 runs: 1 to 4 s each on 4 vCPUs (AMD EPYC), summing to 73 s.", "Its runs, timed or not, include those on the perfect crystal, and the semilocal search for the defect's structures."]}}